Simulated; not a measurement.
{"title": "Electromigration: the electrons' wind on Ti as it jumps into a vacancy of Al2Ti", "method": "Plane-wave PAW DFT, at 570 eV with a Fermi–Dirac smearing of 0.1 eV and no spin–orbit coupling, in a cell of 120 sites at the cold lattice. r²SCAN relaxed this named jump's ends, from shaken starts, and its path, by a nudged elastic band of five images that also tried three routes to the side, and searched its start and top for lower electronic states. Other routes through the crystal weren't searched here. On a spline through that band, and with no further relaxation, 15 images (half of them by symmetry) gave self-consistent Hamiltonians on 4×4×4 k-points, which the program projected on s, p and d orbitals on 2×2×2. The highest energy is that of a parabola through the top three. The wind is from our own script, and not from that program. It sets each Hamiltonian into the infinite crystal, solves for the scattered waves at the Fermi level (broadened by 0.06 eV) to all orders, fills them as a current would with one relaxation time for all, and sums their work on the atom and its yielding neighbours. Between images it interpolates the Hamiltonians by a cubic, and takes more points of that wherever the force peaks. PBEsol, RPBE and LAK take the same path, scaled to each one's own volume of the crystal, and start from the same spin state. This is a jump in the bulk, whereas atoms in a thin line mostly move along its boundaries and faces. LAK's energies aren't given.", "our tests": "From cells of 64 sites to ones of 108 or 125, r²SCAN's K changed by 1 to 11% for the own atoms of Al, Cu and Mo, by 9 µΩ·cm (over half of a value near zero) for Rh's, and by 40% for Ni in NiAl. From about 100 sites to twice as many, it changed by 7% for that jump and by 4% for one of Al in CuAl2. Twice as many images changed it by 2% or less for Mn in Cu and Nb in Al3Nb, by 3 and 12 µΩ·cm (17% and nearly all, of values near zero) for Ir in IrAl and Rh in RhSi, and by 6 to 48% for Co in Cu, Rh, Ir, W and Co2Si, whose electronic state seems to switch on the way. A band of 11 images changed it by at most 5% in five crooked jumps, and twice the broadening raised Mo's by 11%. On unrelaxed jumps in PBEsol, a rough second route through the program's own linear response gave the force at the top within about 15% in Cu and Al and 35% in Mo. The single relaxation time is untested, and matters most where electrons and holes nearly cancel.", "lab check": "This method missed its lab check. Against 14 firmly measured effective charges times resistivities, nearly all in noble or simple metals, the main method had the wrong sign in 1 (sodium, whose cold cell distorted), and erred by a factor of 1.7 on average, with a wrong sign counted as tenfold. Against 14 less certain ones it had the wrong sign in 4, and the factor was 3.3. In transition metals its sign was wrong in 3 of 4. Most measurements include the direct force, and laboratories differ severalfold. We found none for Ru, Mo, Rh, Ir, W or a compound.", "host": {"formula": "Al2Ti", "structure": "space group Cmmm", "space group": "Cmmm (65)", "a, b and c in r²SCAN, Å": [3.916, 12.078, 3.99]}, "jump": {"sites": "from the Ti site to another", "length, Å": 3.92, "in units of a, b and c": [1.0, 0.0, 0.0], "its path, in r²SCAN": "With its copies this jump leads only along chains."}, "result": {"about": "K is the current's work over the whole jump, divided by the jump's length, the charge e and the current density. It's negative where the atom is pushed along the electrons' flow, towards the anode, and K over the metal's resistivity is the wind's part of this jump's effective charge Z*. The field's direct force isn't in it. An element's measured Z* combines all the jumps that carry it through the crystal, and a solute's also has the flow of vacancies around it.", "the wind's coefficient K, in µΩ·cm, for a current along the jump": {"r²SCAN": -167, "PBEsol": -251, "RPBE": -235, "LAK": -129}, "K with the Fermi level 0.05 eV lower and higher, in r²SCAN": [-215, -195], "direction": "As calculated, with the current along the jump, the wind pushes it along the electrons' flow in each method, and their range is 62% of their mean. K's real sign may be the opposite, since this method often had the wrong sign against the few, uncertain measurements in transition metals.", "the size of its mean force at 10 MA/cm², in r²SCAN, eV/µm": 0.17, "the highest energy over the start, with no current, eV": {"r²SCAN": 5.4, "PBEsol": 5.11, "RPBE": 4.91}, "rates": {"about": "The common logarithm of (kT/h) exp(−E/kT), per second, for this jump once the vacancy is there, with the highest energy as E. The prefactor is assumed, so it may be a power of ten or two off. In our tests, larger cells changed such barriers by up to 7%, or by up to about 2.5 powers of ten at 105 °C.", "105 °C": {"r²SCAN": -59.1, "PBEsol": -55.2, "RPBE": -52.5}, "400 °C": {"r²SCAN": -27.3, "PBEsol": -25.1, "RPBE": -23.6}}}, "along the path, in r²SCAN": {"the atom's progress along the jump at each image, Å": [-0.03, 0.16, 0.38, 0.66, 0.97, 1.29, 1.62, 1.96, 2.29, 2.62, 2.95, 3.26, 3.53, 3.75, 3.94], "energy at each image, eV": [0.0, 0.24, 0.92, 2.07, 3.57, 4.82, 5.31, 5.4, 5.31, 4.82, 3.57, 2.07, 0.92, 0.24, 0.0], "K in each stretch between images, µΩ·cm": [-55, -108, -283, -580, -498, 268, 115, 116, 267, -499, -582, -283, -108, -55], "its nearest atoms in r²SCAN, Å": {"at the start": ["1 Al at 2.71", "1 Al at 2.72", "2 Al at 2.74", "2 Al at 2.79", "2 Al at 2.81", "2 Al at 2.86", "1 Ti at 2.97", "1 Ti at 2.98"], "at the top": ["1 Ti at 2.23", "1 Al at 2.44", "2 Al at 2.46"]}, "the whole defect's resistivity, µΩ·cm per at.%": {"by our script, with Ziman's formula, along the jump": {"at the start": 35.5, "at the middle image": 61.2}, "at the start, as a mean over directions": {"by that formula": 52.1, "by the program's own solver, in r²SCAN": 49.8}}}, "series": ["The electrons' wind on the host atoms in conductors for wiring"], "structures, in r²SCAN": {"crystal": {"primitive vectors, Å": [[3.9157, 0.0, 0.0], [0.0, 0.0, 3.9897], [1.9578, -6.0389, 0.0]], "atoms, Å": ["Ti 1.9578 -4.1496 0", "Ti 3.9157 -1.8893 0", "Al 1.9578 0 0", "Al 0 0 1.9949", "Al 1.9578 -2.084 1.9949", "Al 3.9157 -3.9549 1.9949"], "supercell, in primitive vectors": [[-1, 0, 2], [-2, -2, -1], [2, -2, 1]]}, "the jump's two sites, Å": [[1.9578, -4.1496, 0.0], [5.8735, -4.1496, 0.0]], "the atom and its nearest at the start, from its first site": ["Ti -0.027 0.008 0", "Al -1.96 -1.891 0", "Al 2.007 -1.797 0", "Al 0.005 -1.876 1.989", "Al 0.005 -1.877 -1.989", "Al -1.966 0.193 -2.003", "Al -1.966 0.193 2.003", "Al 1.964 0.185 -1.983", "Al 1.963 0.186 1.982", "Al -0.009 2.058 -1.995", "Al -0.009 2.058 1.995", "Ti -1.961 2.259 0", "Ti 1.935 2.257 0", "Ti 0.002 -3.773 0", "Ti -3.918 -0.003 0", "Ti -0.015 0.003 -4", "Ti -0.015 0.003 4.001", "Al -0.014 4.157 0"], "the atom and its nearest at the top, from its first site": ["Ti 1.96 0.242 0", "Ti 1.959 2.469 0", "Al 1.958 -2.2 0", "Al 1.957 0.17 -2.461", "Al 1.958 0.17 2.46", "Al 3.847 2.014 -1.99", "Al 3.847 2.014 1.99", "Al 0.069 2.014 -1.989", "Al 0.069 2.014 1.989", "Al 3.852 -1.799 -1.953", "Al 3.852 -1.8 1.953", "Al 0.064 -1.798 1.952", "Al 0.064 -1.799 -1.953", "Ti 5.819 2.232 0", "Al 5.8 -1.79 0", "Ti -1.903 2.231 0", "Al -1.884 -1.789 0", "Al 5.845 0.177 1.997", "Al 5.845 0.177 -1.997", "Al -1.93 0.178 -1.998", "Al -1.93 0.178 1.997"]}, "run_times": ["r²SCAN relaxation of the perfect crystal (6 atoms): 32 s on 8 vCPUs (AMD EPYC).", "r²SCAN relaxations and nudged elastic band in the DFT code (119 atoms): 6,157 s on 16 vCPUs (Intel Xeon 6975P-C).", "r²SCAN single points along a jump, with their models in local orbitals, in the DFT code (119 atoms): 3,160 s on 32 vCPUs (Intel Xeon).", "PBEsol stresses of the perfect crystal, for its volume, in the DFT code (6 atoms): 42 s on 8 vCPUs (AMD EPYC).", "PBEsol single points along a jump, with their models in local orbitals, in the DFT code (119 atoms): 3,317 s on 32 vCPUs (Intel Xeon).", "RPBE stresses of the perfect crystal, for its volume, in the DFT code (6 atoms): 44 s on 8 vCPUs (AMD EPYC).", "RPBE single points along a jump, with their models in local orbitals, in the DFT code (119 atoms): 2,178 s on 32 vCPUs (AMD EPYC).", "LAK stresses of the perfect crystal, for its volume, in the DFT code (6 atoms): 41 s on 8 vCPUs (AMD EPYC).", "LAK single points along a jump, with their models in local orbitals, in the DFT code (119 atoms): 4,994 s on 32 vCPUs (Intel Xeon).", "r²SCAN residual resistivity in the DFT code (119 atoms): 336 s on 16 vCPUs (Intel Xeon)."]}